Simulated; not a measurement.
{"formula": "Y4NiTe3", "space_group": "Cmmm", "property": "orbital make-up of the electronic states", "method": {"name": "r²SCAN+rVV10, with Löwdin's projections of the states", "program": "our DFT code", "known_error": "In our tests on 61 crystals, our DFT code and VASP agreed within 0.05 eV on a centre and 1 point on a share nine times in ten, but another choice of orbitals often changes a share by 10 to 60% of itself, and typically moves a centre by 0.1 eV, or by 0.3 for an early metal's d and 0.7 for a metal's p."}, "notes": ["Our DFT code projects the states on free atoms' orbitals, made orthogonal by Löwdin's method, and our own script averages over energy, so counts and shares are approximate.", "A shell's centre is the mean energy of the middle 80% of its filled states, over all its element's atoms, and its marks are the means around their 10% and 90% points. Its count includes its share of the bonds, so a formally empty shell has one too.", "Energies are from the Fermi level, and states are counted down to −12 eV, or −17 for Y 4d, Te 5s and Te 5p. A shell may have gaps between its marks, so its centre is a mean and needn't be a level. Weight in a distant band can pull a mark far out, and the centre too.", "Densities of states are of both spins, and are converged to about 5%, except beside narrow peaks and in dips. Those at the Fermi level are averaged over about 0.1 eV, so beside a steep edge they take in its tail.", "The rest of the states lies in shells that aren't named, such as most elements' outer s, or in no orbital, as between the atoms. Most metals' empty p shells aren't projected on, so their neighbours' counts and shares take in part of that weight.", "The d shell of Y is wide enough to take in part of the neighbours' states, so its weight in the filled states and at the Fermi level can be too high.", "These states are calculated without spin–orbit coupling, which would split Te 5p."], "caution": "The crystal's structure or ground state is in some doubt; see the notes after the results.", "structure": {"cell": {"a": 8.805, "b": 12.128, "c": 4.146}, "sites": [["Y", "4g", 0.2854, 0, 0], ["Y", "4j", 0, 0.2739, 0.5], ["Ni", "2c", 0.5, 0, 0.5], ["Te", "2d", 0, 0, 0.5], ["Te", "4e", 0.25, 0.25, 0]], "relaxed_in": "r²SCAN+rVV10", "starting_structure": "a calculated one from the Alexandria database"}, "values": {"filled_shells": {"Y 4d": {"electrons_per_atom": 2.1, "centre_eV": -2.68, "lower_mark_eV": null, "upper_mark_eV": -0.4}, "Ni 3d": {"electrons_per_atom": 8.8, "centre_eV": -2.05, "lower_mark_eV": -2.4, "upper_mark_eV": -1.7}, "Te 5s": {"electrons_per_atom": 1.6, "centre_eV": -12.36, "lower_mark_eV": -12.9, "upper_mark_eV": -11.4}, "Te 5p": {"electrons_per_atom": 4.6, "centre_eV": -4.01, "lower_mark_eV": -5.3, "upper_mark_eV": -2.5}}, "states_at_the_fermi_level_per_eV_per_atom": 0.47, "mean_states_per_eV_per_atom_in_ranges_from_the_fermi_level": {"−1.5 to 0 eV": 0.33, "−0.3 to 0 eV": 0.33, "0 to 0.3 eV": 0.73, "0 to 1.5 eV": 0.59}, "shares_at_the_fermi_level_percent": {"Y 4d": 72, "Ni 3d": 10, "Te 5p": 4, "the rest": 13}, "states_at_the_fermi_level_per_eV_per_atom_of_its_element": {"Y 4d": 0.68, "Ni 3d": 0.36, "Te 5s": 0.005, "Te 5p": 0.052}}, "ground_state": {"method": "r²SCAN+rVV10", "program": "our DFT code", "energy_above_hull_meV_per_atom": 69, "magnetic_order": "antiferromagnetic"}, "notes_on_the_results": {"notes": ["Part of Y 4d lies far down, among the s bands, which pull its lower mark down to −7.4 eV, so that isn't given as a value.", "Within 1.5 eV of the Fermi level the density of states, per eV and atom and averaged over about 0.1 eV, is highest (0.87) at the upper end of that range. Within 1.5 eV of the Fermi level it is lowest (0.021) at −1.40 eV.", "The remaining notes are on the crystal's structure and ground state.", "Only some starts reach its moments, and DFT often gives such a metal moments that the real one lacks, so this one's may not be real."]}, "run_times": {"this_property": ["Our DFT code, r²SCAN+rVV10 single point with density of states (16 atoms, 5×5×5 k-mesh, 648-point k-mesh for the density of states, spin-polarised): 2.1 min on 16 vCPUs (Intel Xeon)."]}}